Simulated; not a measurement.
{"formula": "CuRhIrS4", "space_group": "Imma", "property": "Mössbauer parameters", "of": {"nucleus": "193Ir"}, "method": {"name": "r²SCAN", "program": "dft", "known_error": "These runs use's own PAW data, which differ from the ground state's."}, "notes": ["Spin–orbit coupling is left out, which can move the gradients at and beside Ir. In our tests it moved some heavy elements' by next to nothing, and Bi's in Bi₂Se₃ by over half."], "structure": {"cell": {"a": 6.88, "b": 7.026, "c": 9.815}, "sites": [["Cu", "4e", 0, 0.25, 0.6281], ["Rh", "4c", 0.25, 0.25, 0.25], ["Ir", "4a", 0, 0, 0], ["S", "8h", 0, 0.0176, 0.2404], ["S", "8i", 0.2302, 0.25, 0.0083]], "relaxed_in": "r²SCAN", "starting_structure": "a calculated one from the Alexandria database"}, "values": {"sites": {"Ir": {"isomer_shift_mm_per_s": -0.31, "quadrupole_splitting_mm_per_s": -2.15, "Vzz_1e21_V_per_m2": -14.0, "asymmetry": 0.09, "Vzz_axis": "at 48° to its shortest bond (to S)"}}}, "ground_state": {"method": "r²SCAN", "program": "dft", "energy_above_hull_meV_per_atom": 0, "magnetic_order": "none"}, "notes_on_the_results": {"notes": ["The parameters are for atoms at rest. Velocities are for the γ ray of 73 keV. The splitting has the sign of eQVzz, for the ground level's tabulated quadrupole moment Q of +751 mb (Stone, IAEA, INDC(NDS)-0833, 2021).", "By Löwdin's projections in the DFT code, Ir's d orbitals hold 7.78 electrons, and dxy + dx²−y² − (dxz + dyz)/2 − dz² is −0.11, with z along the axis of Vzz. These counts move charge from anions to cations, so they compare only between sites with like neighbours, and to about 0.03 electron. A positive imbalance makes Vzz more positive, but uneven p orbitals, which aren't counted, often outweigh it.", "The isomer shift is against Ir metal, from the density at the nucleus by a straight line that is fitted to the measured shifts of 7 sites. So few sites make the known error itself unsure, and five of them are complex ions, which we calculated in salts of our own choice."]}, "run_times": {"this_property": ["r²SCAN single point with electric field gradients (14 atoms, 800 k-points): 1.9 min on 4 vCPUs (Intel Xeon).", "r²SCAN single point with electric field gradients on a coarser k-mesh as a check (14 atoms, 7×7×7 k-mesh): 90 s on 4 vCPUs (Intel Xeon).", "r²SCAN single point (14 atoms, 7×7×7 k-mesh): 14 s on 16 vCPUs (AMD EPYC).", "Together these used 18 vCPU-minutes."]}}